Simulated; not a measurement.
{"formula": "MoPt6Ga", "space_group": "P4/mmm", "property": "magnetocrystalline anisotropy and orbital moments", "method": {"name": "r²SCAN with spin–orbit coupling, in the projected form, by second variation, summed by tetrahedra", "program": "dft", "known_error": "On 20 ferromagnetic metals in our tests, given their measured structures and orders, it had the measured easy direction for 16 and the anisotropy constant within a factor of two for 10, but another order can reverse its sign. r²SCAN has no unique form for spins that can tilt. On 60 random magnets with small cells, in the DFT code but with smearing, older PAW data and coarser k-meshes, the spin–orbit part in its multicollinear form, which we trust less, differed from the projected form's by a median of 21%, and had the other sign for 6. In the projected form, second variation came within 10% of self-consistent runs for 56 of the 58 of those that had both."}, "notes": ["The anisotropy is for 0 K, and includes the dipolar energy. We haven't tested the orbital moments against measurements.", "An element's sites are numbered as they come in the structure.", "The remaining notes are on the crystal's structure and ground state.", "r²SCAN can give a metal moments that are too large, or that the real one lacks, and can choose the wrong order."], "caution": "Some of these results are doubtful; see the notes after them.", "values": {"anisotropy_constant_MJ_per_m3": 0.061, "anisotropy_energy_meV_per_magnetic_atom": 0.046, "easy_axis": "c", "direction_is_clear_of_the_k_point_error": false, "spin_magnetisation_T": 0.11, "orbital_moments_μB": {"spins along c": {"Mo": 0.015, "Pt1": -0.019, "Pt2": -0.013, "Pt3": -0.007}, "spins along [110]": {"Mo": 0.029, "Pt1": -0.014, "Pt2": -0.008, "Pt3": -0.004}}}, "structure": {"cell": {"a": 3.925, "c": 7.869}, "sites": [["Mo", "1a", 0, 0, 0], ["Pt", "1c", 0.5, 0.5, 0], ["Pt", "1d", 0.5, 0.5, 0.5], ["Pt", "4i", 0, 0.5, 0.2465], ["Ga", "1b", 0, 0, 0.5]], "relaxed_in": "r²SCAN", "starting_structure": "a calculated one from the Alexandria database"}, "ground_state": {"method": "r²SCAN", "program": "dft", "energy_above_hull_meV_per_atom": 49, "magnetic_order": "ferromagnetic"}, "notes_on_the_results": {"notes": ["Spin–orbit coupling is added to the collinear state by second variation. In r²SCAN the spin moments within atomic spheres are Mo 0.90, Pt1 0.04 μB.", "The easy axis comes out as c. Spins at right angles to it, along [110], cost 0.046 meV per magnetic atom more, so K = 0.061 MJ/m³, to within about 0.133 from the k-points and how they are summed. K is too near its error, so which direction is easier isn't settled.", "In meV per magnetic atom, the energy along [110] less that along c is made of −0.151 from spin–orbit coupling in second variation with smearing, +0.201 from removing the smearing and −0.003 from the dipolar fields between the atoms (without a sample's shape). Half the change in each element's spin–orbit energy is Mo +0.298, Pt −0.764, Ga +0.004. That splits what two elements cause together equally between them, and would add up to the first part if second order were exact. Here the shares add up to −0.462, which is far from it, so they are at best a rough guide to which element causes the anisotropy.", "Orbital moments are means over a site's atoms, projected on orthogonalised (Löwdin) atomic orbitals, in second variation, and positive where parallel to the atom's spin.", "The anisotropy field 2|K|/M would be 1.34 T and the hardness 2.42, but no field, magnetic hardness or energy product is given as a value, since K's sign isn't settled.", "The elements' parts add up to far more than the first part, as second order isn't enough, so second variation may be far off a self-consistent result.", "The dipolar part is summed over the spin density of the run without spin–orbit coupling. It leaves out each atom's field on itself, taking an atom to be all the points that lie nearest to it.", "In its projected form, r²SCAN sees the spin density only along the direction that is being tested, so a tilt of the spins away from that direction has no exchange field.", "By the DFT code's own check, second variation's spin–orbit part may be off even in sign, through terms of higher order in the coupling or too coarse a k-mesh.", "The finest k-mesh has 11,664 points. The directions' energies are summed on it by tetrahedra, which have no smearing but converge more slowly with the k-mesh. The density, the spin and orbital moments and the elements' shares have a Gaussian smearing of 0.1 eV. The PAW data and the cutoff, of 627 eV, are the defaults of the DFT code."]}, "run_times": {"this_property": ["r²SCAN single point (8 atoms, 432 k-points, spin-polarised): 2.2 min on 4 vCPUs (Intel Xeon).", "NumPy and SciPy, dipolar sum over the spin density: 17 s on 4 vCPUs (Intel Xeon).", "r²SCAN single point with force-theorem magnetic anisotropy, continued from the converged state, 2 runs (8 atoms, 432 k-points, spin-polarised): 20 min (3,456-point k-mesh for the non-self-consistent bands) and 28 min (11,664-point k-mesh for the non-self-consistent bands) on 4 vCPUs (Intel Xeon).", "Together these used 3.4 vCPU-hours."]}}